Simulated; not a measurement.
{"formula": "Cs2Tb6N2Te7", "space_group": "C2/m", "property": "refractive index and optical absorption", "method": {"name": "r²SCAN+rVV10 by independent particles, moved to HSE06's gap, without excitons, local fields, phonons or spin–orbit coupling", "program": "our DFT code"}, "notes": ["If p, d or f levels of Te form a band edge, spin–orbit coupling mixes them, which can brighten a weak or forbidden transition, though not one that parity forbids, and can shrink the spread between polarisations. The 4f electrons of Tb are held in the core, so every transition from or to them is missing, and the real crystal can absorb light below these onsets.", "The onsets share the error of HSE06's gap. In our tests on six semiconductors with 4f electrons in the core, HSE06's gap was narrower than the measured one, mostly an edge of absorption, by 0.35 eV on average and by up to 0.6.", "Coordinates of k are in the reciprocal axes of the conventional cell.", "The remaining notes are on the crystal's structure and ground state.", "Tb is calculated as trivalent, with its 4f electrons held in the core, so their moment and levels are left out. Its PAW file is pslibrary's, regenerated with an added f projector that was set by agreement with VASP.", "Without spin–orbit coupling, a narrow gap in r²SCAN+rVV10 of a compound of Sb, Te, Hg or Tl can be too wide as well as too narrow.", "With spin–orbit coupling a gap in r²SCAN+rVV10 is usually too narrow, so it needn't be nearer the real one than the gap without.", "The ground state's values with spin–orbit coupling are our DFT code's without it, plus the changes that VASP finds in r²SCAN, since our DFT code can't add it with our PAW files that hold 4f electrons in the core."], "caution": "Some of these results are doubtful; see the notes after them.", "structure": {"cell": {"a": 23.922, "b": 4.199, "c": 11.375, "beta": 103.63}, "sites": [["Cs", "4i", 0.0658, 0, 0.6979], ["Tb", "4i", 0.1649, 0, 0.3902], ["Tb", "4i", 0.2155, 0, 0.1298], ["Tb", "4i", 0.4094, 0, 0.863], ["N", "4i", 0.1373, 0, 0.1945], ["Te", "2a", 0, 0, 0], ["Te", "4i", 0.2402, 0, 0.6621], ["Te", "4i", 0.3362, 0, 0.0585], ["Te", "4i", 0.4245, 0, 0.5944]], "relaxed_in": "r²SCAN+rVV10", "starting_structure": "a calculated one from the Materials Project"}, "values": {"refractive_index_at_long_wavelengths": 2.59, "electronic_permittivity": 6.69, "refractive_index_at_589_nm": 2.83, "refractive_index_at_589_nm_by_polarisation": {"along b": 2.87, "nearly perpendicular to the bc plane": 2.76, "at 4° from c": 2.95}, "birefringence_at_long_wavelengths": 0.157, "birefringence_at_589_nm": 0.192, "abbe_number": null, "onset_of_direct_absorption_at_1_per_μm_eV": 1.77, "onset_above_band_gap_eV": 0.38, "onset_of_direct_absorption_at_10_per_μm_eV": 2.8, "direct_absorption_at_589_nm_per_μm": 8.4, "efficiency_of_an_ideal_solar_cell_0.5_μm_thick_by_direct_absorption_percent": 21.8}, "ground_state": {"method": "r²SCAN+rVV10", "program": "our DFT code", "energy_above_hull_meV_per_atom": 0, "magnetic_order_without_4f_moments": "none"}, "notes_on_the_results": {"notes": ["Every transition is moved up by 0.35 eV, which makes the least direct gap 1.50 eV, as in HSE06. The band gap in HSE06 is 1.38 eV, and without phonons nothing is absorbed between the two.", "The transition across r²SCAN+rVV10's least direct gap, at a point near k = (0.5, 0, 0), is weak: its Kane energy 2|p|²/m is 0.04 eV, as a mean over polarisations. The first transition at that point whose mean Kane energy is 1 eV or more lies 0.56 eV higher.", "Some polarisation reaches 1 per μm at 1.67 eV, and at 2.23 eV all of them do, a spread of 0.55 eV. The first polarisation lies along b and the last perpendicular to the bc plane, 90° apart.", "Up to 8 eV, the mean ε₂, smoothed, has peaks of 2.0 at 2.1 eV, 7.8 at 4.5 eV and 8.1 at 6.2 eV.", "Light of 589 nm lies above the direct gap, so the index there is the real part of a complex one, which we haven't tested and which can change fast with the wavelength. The mean index doesn't rise from 656 nm to 486, where it is 2.95 and 2.87, so it has no Abbe number.", "Sunlight (AM1.5G) offers 33.6 mA/cm² above the band gap of 1.38 eV, of which a film 500 nm thick on a mirror, with no reflection at its front, absorbs 22.1 by direct transitions. With only the radiative loss of a perfect absorber with that gap, a film's efficiency would be 21.8%.", "Spin–orbit coupling, which is left out, narrows the least direct gap by an estimated 0.14 eV, and may move the onsets by as much.", "The remaining notes are on the crystal's structure and ground state.", "The ground state's band edges weren't searched for again with spin–orbit coupling, so its gap with that may be too wide."], "on_the_method": {"known_error": "We have no test with 4f electrons held in the core, and in our tests on 54 other crystals with direct gaps over 1.2 eV, it missed the refractive index measured below the gap by 3% on average."}}, "run_times": {"this_property": ["Our DFT code, HSE06 single point with band energies (17 atoms, 36 k-points, bands at 3 k-points): 4.0 min on 32 vCPUs (AMD EPYC).", "Our DFT code, r²SCAN+rVV10 single point with independent-particle optics (17 atoms, 40 k-points, 126 empty bands): 6.2 min on 16 vCPUs (AMD EPYC).", "Our DFT code, r²SCAN+rVV10 single point with independent-particle optics (17 atoms, 40 k-points, 1 k-point for the optics, 58 empty bands): 1.9 min on 4 vCPUs (Intel Xeon).", "Together these used 3.9 vCPU-hours."]}}